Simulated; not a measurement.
{"fragment": "AlH3", "formula": "AlH3", "face": "W(110)", "about": "Part of a network of reactions for the thermal atomic layer deposition of W on itself. The slab was cut from the crystal at rev-vdW-DF2's lattice (a = 3.172 Å), and is 6.7 Å thick, with its lowest 50% of atoms held. In rev-vdW-DF2's tests of this slab with Cl, CO and an adatom, a finer k-mesh than the energies' moved an energy of adsorption by up to 0.04 eV (2.1%), a wider cell (where the site was the same) by 0.010 eV (0.5%), and more held layers by 0.02 eV (0.8%), where the percentages are of those energies' mean size.", "method": "Plane-wave PAW DFT. rev-vdW-DF2 made the structures and vibrations, from starts that learned potentials proposed, and r²SCAN+rVV10, optB88-vdW and RPBE are single points on those structures. optB88-vdW is close kin to rev-vdW-DF2, so their agreement shows little, and RPBE has no dispersion, so it binds large fragments too weakly. A star marks what is adsorbed. Each fragment is alone in its cell on a clean face, where a film that grows is crowded and rough. Energies are electronic, with no zero-point energy unless they say so. The slab is W64, with its lowest 32 atoms held, in a cell of 1.14 nm² by 22.5 Å, with a dipole correction. Its k-mesh is 3×3 for structures and 3×3 for energies, which are extrapolated from a Gaussian smearing of 0.2 eV. Each energy had a search for lower electronic states. rev-vdW-DF2's also tested for a magnet, and the other methods have spin only where it found one. Free molecules and solids were relaxed in rev-vdW-DF2 too, in cells and meshes of their own, and each method has one cutoff for them and the slab. Atoms count as bonded within 1.22 times the sum of their covalent radii plus 0.1 Å, and hollows of different stacking aren't told apart. Wavenumbers are with the slab held still, so by the reduced mass the stretch of a bond to one of its atoms is too low, by up to about half where that atom is much the lighter.", "search": "The learned potential PET-MAD relaxed 32 starts, which were made by docking it at random sites. It then tried 16 changes to the lowest. Another learned potential relaxed 96 more starts. DFT relaxed 2 of the proposed structures.", "known_errors": ["Against 9 binding energies of H, O and small molecules on Ru, Rh and Ir, derived from measurements, the mean absolute error was 0.33 eV (29% of the mean size) in rev-vdW-DF2, 0.49 (43%) in r²SCAN+rVV10, 0.33 (29%) in optB88-vdW and 0.29 (25%) in RPBE. In rev-vdW-DF2, all of them were too strong. RPBE's error is mostly that of NH₃ and two alkanes, which it binds too weakly or not at all. In rev-vdW-DF2, 7 differences between them of over 0.2 eV (0.61 on average) were 25% off, and 100% had the right sign. So rev-vdW-DF2 missed our pass mark (0.2 eV and 25%, with differences under 50% off and 85% right in sign). Trends between faces are barely tested. No measured case had a halogen, a precursor or a large ligand, or was on Mo or a compound.", "In all 26 whole reactions that were checked against tabulated enthalpies (of metal halides, carbonyls and RuO₄), all four methods put the way from the gaseous precursor to the film too far uphill, by a mean 1.6 to 1.9 eV a molecule (47% to 57% of the mean size). Their spread doesn't show this error, and how it's shared among the steps is unknown.", "A random 75 early fragments were searched again, about three times as hard and from another seed. In rev-vdW-DF2 that found a state over 0.1 eV lower (3% of a mean formation energy) in 6 of them, by at most 0.8 eV. The larger ones among them had had about 50 to 65 starts on PET-MAD, where later ones have 112."], "first_starts_that_became_something_else_on_PET-MAD": {"Al* + 3 H*": 10, "AlH2* + H*": 9, "AlH* + 2 H*": 7}, "adsorption_energy_eV": {"reaction": "AlH3(g) → AlH3*", "rev-vdW-DF2": -3.49, "r²SCAN+rVV10": -3.96, "optB88-vdW": -3.36, "RPBE": -3.05, "range": "0.91 eV, 26% of their mean size (0.60 eV without RPBE)", "signs": "agree"}, "formation_energy_eV": {"reaction": "Al(solid) + 1.5 H2(g) → AlH3*", "rev-vdW-DF2": -2.11, "r²SCAN+rVV10": -2.41, "optB88-vdW": -2.15, "RPBE": -1.75, "range": "0.66 eV, 31% of their mean size (0.30 eV without RPBE)", "signs": "agree"}, "desorption": {"about": "Whole, by detailed balance with an ideal gas, assuming that every collision sticks with no barrier, on 15 sites a nm². It may react sooner. The adsorbate's atoms vibrate harmonically on a rigid slab, with imaginary modes and those under 50 cm⁻¹ raised to that, which understates the entropy of what is loosely bound.", "°C": [200, 300, 400], "rev-vdW-DF2_zero_point_change_on_adsorbing_eV": 0.08, "free_energy_of_adsorption_at_10_Pa_eV": {"rev-vdW-DF2": [-2.29, -2.06, -1.82], "r²SCAN+rVV10": [-2.76, -2.52, -2.29], "optB88-vdW": [-2.16, -1.92, -1.69], "RPBE": [-1.86, -1.62, -1.39]}, "log10_rate_constant_per_s": {"rev-vdW-DF2": [-20.2, -14.0, -9.6], "r²SCAN+rVV10": [-25.2, -18.1, -13.1], "optB88-vdW": [-18.8, -12.8, -8.6], "RPBE": [-15.6, -10.1, -6.3], "range": [9.6, 8.0, 6.8], "range_without_RPBE": [6.4, 5.3, 4.5]}}, "in_rev-vdW-DF2": {"bonded": "Al to 3 W; H to 1 W (×2)", "bonds_to_the_slab_Å": {"Al1–W(s)": [2.67, 2.67, 2.87], "H3–W(s)": [1.81], "H4–W(s)": [1.81]}, "own_bonds_Å": {"Al1–H2": 1.58, "Al1–H3": 1.83, "Al1–H4": 1.83}, "bader_charge_e": -0.15, "bader_charges_e": {"Al1": 1.72, "H2": -0.69, "H3": -0.59, "H4": -0.59}, "work_function_eV": {"clean": 5.02, "with_it": 5.1}, "d_band_centre_of_the_bonded_atoms_when_clean_eV": 0.0, "largest_move_of_a_slab_atom_Å": 0.08, "wavenumbers_cm-1": "74 194 287 307 324 404 535 986 989 1592 1596 1897", "poses_and_their_eV_above_it_on_the_structures_mesh": [["Al to 3 W; H to 1 W (×2)", 0.0], ["Al to 3 W; H to 1 W (×3)", 0.29]], "structure_Å": "Al1 0.00 0.00 2.18; H2 -0.09 0.06 3.76; H3 1.50 1.00 1.87; H4 -0.44 -1.75 1.87; W(s) -0.63 -1.52 0.08; W(s) -1.55 1.10 0.02; W(s) 1.22 1.10 0.08"}, "run_times": ["a search for a fragment's poses with the learned potential PET-MAD (68 atoms): 91 s on 16 vCPUs (AMD EPYC).", "relaxations with a learned potential, and not DFT (68 atoms): 16 s on one shared H100.", "rev-vdW-DF2 relaxation of a slab, 3 runs (64 to 68 atoms): 78 to 262 s each on 16 vCPUs (Intel Xeon).", "rev-vdW-DF2 single point on a slab, with a search for lower electronic states, 3 runs (64 to 68 atoms): 35 to 847 s each on 16 vCPUs (AMD EPYC, Intel Xeon).", "r²SCAN+rVV10 single point on a slab, with a search for lower electronic states, 2 runs (64 to 68 atoms): 160 to 196 s each on 16 vCPUs (AMD EPYC, Intel Xeon).", "optB88-vdW single point on a slab, with a search for lower electronic states, 2 runs (64 to 68 atoms): 62 to 75 s each on 16 vCPUs (AMD EPYC, Intel Xeon).", "RPBE single point on a slab, with a search for lower electronic states, 2 runs (64 to 68 atoms): 36 to 114 s each on 16 vCPUs (AMD EPYC, Intel Xeon).", "rev-vdW-DF2 force constants of an adsorbate by finite differences in the DFT code (68 atoms): 556 s on 16 vCPUs (AMD EPYC)."]}